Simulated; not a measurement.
{"subject": "Segregation of H as an interstitial to the coincidence interface of C54 TiSi2(001) with Ta-terminated WC-type TaN(0001)", "series": ["Guests as interstitials at the coincidence interface of C54 TiSi2(001) with Ta-terminated WC-type TaN(0001), in which the guest changes", "H as an interstitial at the interfaces of TiSi2 (C54), in which the other material or the faces that meet changes"], "method": "Plane-wave PAW r²SCAN, at a cutoff of 510 eV, with no spin–orbit coupling, zero-point energy or entropy. The periodic cell has 259 sites and one guest for every 1.38 nm² of the interface, 12.6 Å from its images. Its size is fixed, and its second interface, whose atoms are held, is 13.0 Å away across the TiSi2. The learned potential PET-MAD proposed forms at the interface from 66 starts. r²SCAN relaxed 11 of those forms, mostly the likeliest to be lowest. The perfect crystal, in a cell of 96 sites, was searched likewise. Throughout, the perfect crystal included, the guest is an added atom. It may prefer another sort of site, which isn't compared here. A guest beside a vacancy wasn't tried, and a large one may lie lower there. Nor was it tried on the sites of the TaN or inside that, where it may lie lower. Relaxations ran to 0.015 eV/Å, looser than the program's default, on 4 k-points with a Gaussian smearing of 0.25 eV. Each energy is a single point on 19 k-points, at a smearing of 0.15 eV, with a search for lower electronic states, extrapolated to no smearing. In those the program solves a few k-points and interpolates to the rest, which isn't its default, and the search's trials take a coarser mesh. The other cells' meshes are about as dense. The other methods are such single points on r²SCAN's lowest structures, scaled to their own volume of TiSi2: PBEsol (480 eV, lengths × 0.996) and RPBE (480 eV, lengths × 1.0114). Neighbours are an element's atoms up to 1.25 times as far as its nearest. A segregation energy is a form's energy less that of the guest's lowest form in the perfect crystal, so a negative one means that the interface binds it. Whether the guest would dissolve or precipitate isn't tested.", "known_errors": "In our tests on 6 cases at interfaces, twice the area moved the lowest segregation energy by 0.04 eV on average (8% of the mean size, and at most 0.11 eV), and the change in the work of separation by 0.07 eV on average (8% of the mean size, and at most 0.18 eV). Harder searches on other potentials found a form over 0.05 eV lower, in the bulk or at the interface, in none of 20 random cases, and on the faces in 4 of 20. None of those tests had a compound wire or SiO2. An added guest in a conducting compound has many forms. ", "lab_check": "Too few measurements could be compared to pass or fail our segregation energies at interfaces. Against the only one, a loosely measured enthalpy at Al's interface with Al₂O₃, r²SCAN bound the guest too weakly, by 57% of the measured size.", "clean_interface": {"method": "r²SCAN", "surface_cells_of_wire_and_partner": [7, 19], "angle_between_their_shortest_lattice_vectors_deg": 4.2, "wire_strain_percent": 0, "partner_principal_strains_percent": [-1.2, -1.8], "wire_thickness_A": 13.0, "partner_thickness_A": 11.1, "wire_atoms_in_a_full_layer": 21, "wire_atoms_added_at_the_interface": 0, "wires_outer_layers": [{"atoms": 21, "spacing_from_the_partners_first_layer_A": 2.35}], "pairs_across_the_interface": {"Si-N": {"shortest_A": 3.7}, "Si-Ta": {"shortest_A": 2.55, "within_3.37_A": {"pairs_per_nm2": 26.2, "mean_A": 2.8}}, "Ti-N": {"shortest_A": 3.95}, "Ti-Ta": {"shortest_A": 2.62, "within_3.96_A": {"pairs_per_nm2": 21.8, "mean_A": 3.23}}}, "work_of_separation_J_m2": 4.22, "work_of_parting_one_layer_within_the_wire_J_m2": 2.88, "found_by": "learned potentials' searches over translations and the number of the wire's formula units, with the lowest forms relaxed in r²SCAN. The orientation and termination were chosen, and the interface was kept sharp."}, "doubts": ["Some of these results are doubtful; see the notes after them."], "in_the_perfect_crystal": [{"form": "interstitial", "r²SCAN": {"nearest_site_of_the_clean_cell_A": 1.62, "guest_to_neighbours_A": {"Si": [1.79, 1.82], "Ti": [1.82, 1.85]}, "guest_Voronoi_volume_A3": 8.0, "largest_move_of_the_host_A": 0.18, "guest_Bader_charge_e": -0.68}}], "at_the_interface": [{"form": "interstitial, 0.3 Å from the plane, towards the TaN", "such_places_per_nm2": 0.73, "r²SCAN": {"nearest_site_of_the_clean_cell_A": 1.88, "guest_to_neighbours_A": {"Ta": [1.92, 1.93, 1.98], "Ti": [1.94], "Si": [2.43, 2.76, 2.9]}, "guest_Voronoi_volume_A3": 9.6, "largest_move_of_the_host_A": 0.1, "guest_Bader_charge_e": -0.67, "segregation_energy_eV": -0.68}}, {"form": "interstitial, 0.2 Å from the plane, towards the TaN", "such_places_per_nm2": 0.73, "r²SCAN": {"nearest_site_of_the_clean_cell_A": 1.79, "guest_to_neighbours_A": {"Ti": [1.85], "Ta": [1.93, 1.97, 2.0], "Si": [2.38, 2.77, 2.89], "N": [2.42]}, "guest_Voronoi_volume_A3": 9.2, "largest_move_of_the_host_A": 0.08, "guest_Bader_charge_e": -0.6, "segregation_energy_eV": -0.66}}, {"form": "interstitial, 0.3 Å from the plane, towards the TaN", "such_places_per_nm2": 0.73, "r²SCAN": {"nearest_site_of_the_clean_cell_A": 1.8, "guest_to_neighbours_A": {"Ti": [1.85], "Ta": [1.88, 1.9, 1.92]}, "guest_Voronoi_volume_A3": 9.3, "largest_move_of_the_host_A": 0.11, "guest_Bader_charge_e": -0.72, "segregation_energy_eV": -0.64}}, {"form": "interstitial, 0.3 Å from the plane, towards the TaN", "such_places_per_nm2": 0.73, "r²SCAN": {"nearest_site_of_the_clean_cell_A": 1.85, "guest_to_neighbours_A": {"Ta": [1.88, 1.93, 1.95], "Ti": [1.9], "Si": [2.53, 2.57, 2.96]}, "guest_Voronoi_volume_A3": 9.3, "largest_move_of_the_host_A": 0.11, "guest_Bader_charge_e": -0.68, "segregation_energy_eV": -0.6}}, {"form": "interstitial, 0.2 Å from the plane, towards the TaN", "such_places_per_nm2": 0.73, "r²SCAN": {"nearest_site_of_the_clean_cell_A": 1.88, "guest_to_neighbours_A": {"Ta": [1.9, 1.94, 2.05], "Ti": [1.99], "Si": [2.37, 2.54]}, "guest_Voronoi_volume_A3": 9.7, "largest_move_of_the_host_A": 0.37, "guest_Bader_charge_e": -0.65, "segregation_energy_eV": -0.58}}, {"form": "interstitial, 0.2 Å from the plane, towards the TaN", "such_places_per_nm2": 0.73, "r²SCAN": {"nearest_site_of_the_clean_cell_A": 1.78, "guest_to_neighbours_A": {"Ti": [1.83], "Ta": [1.88, 1.97, 1.99], "N": [2.4], "Si": [2.48, 2.57, 2.95]}, "guest_Voronoi_volume_A3": 9.0, "largest_move_of_the_host_A": 0.11, "guest_Bader_charge_e": -0.61, "segregation_energy_eV": -0.55}}], "lowest_form": {"segregation_energy_eV": {"r²SCAN": -0.68, "PBEsol": -0.64, "RPBE": -0.64}, "agreement": "The methods agree on the sign. In r²SCAN, PBEsol and RPBE the interface binds the guest. They span 0.04 eV, or 6% of the largest."}, "cohesion": {"method": "The cell is parted between its two materials by 13 Å of vacuum, with a dipole correction, and relaxed. The change in the work of separation is the guest's energy on the faces less that in its lowest form at the interface (Rice and Wang's measure), so a positive one strengthens it and a negative one embrittles it. This is ideal brittle parting, with no plasticity, and it matters only as far as the guest gathers there. r²SCAN relaxed 12 of the potential's forms on the faces. The two materials stay joined at the cell's second interface.", "lab_check": "This sort missed its lab check, of the sign of a guest's effect on adhesion. With the guest in the lowest form that counted on either face, r²SCAN (in some cases r²SCAN+rVV10) had the right sign in 12 of 13 cases where it lowers a measured adhesion, and in 6 of 11 where it raises one (3 of 11 before we found values on oxides' faces unsound, and stopped counting them). With the guest kept on the wire's face those were 9 of 13 and 9 of 11. Most of the measurements are loose, and a bare face can be far more reactive than a real one.", "doubts": ["Some of these results are doubtful; see the notes after them."], "with_the_guest_on_the_face_of_the_wire": {"form": "added, 1.2 Å beyond the outermost plane of the face of TiSi2", "r²SCAN": {"guest_to_neighbours_A": {"Si": [1.65], "Ti": [2.0]}, "largest_move_of_the_host_A": 0.41, "guest_Bader_charge_e": -0.7, "change_in_work_function_eV": 0.04, "segregation_energy_eV": -0.79}, "change_in_work_of_separation_eV_per_guest": {"r²SCAN": -0.11, "PBEsol": -0.03, "RPBE": -0.15}, "at_this_coverage": {"r²SCAN": {"J_m2": -0.01, "percent_of_the_clean_work": -0.3}}, "agreement": "In r²SCAN and RPBE it lowers the work of this parting, which isn't the easiest. In PBEsol the value is within 0.05 eV of zero. They span 0.12 eV, or 80% of the largest."}, "with_the_guest_on_the_face_of_the_other_material": {"form": "added, 1.1 Å beyond the outermost plane of the face of TaN", "r²SCAN": {"guest_to_neighbours_A": {"Ta": [1.99, 1.99, 1.99]}, "largest_move_of_the_host_A": 0.02, "guest_Bader_charge_e": -0.66, "change_in_work_function_eV": -0.03, "segregation_energy_eV": -1.99}, "change_in_work_of_separation_eV_per_guest": {"r²SCAN": -1.31, "PBEsol": -1.13, "RPBE": -1.2}, "at_this_coverage": {"r²SCAN": {"J_m2": -0.15, "percent_of_the_clean_work": -3.6}}, "agreement": "The methods agree on the sign. In r²SCAN, PBEsol and RPBE it lowers the work of separation of the interface. They span 0.18 eV, or 14% of the largest."}, "notes_on_the_results": {"doubts": ["In r²SCAN, on the faces, the cell without the guest is magnetic, which may be an artefact.", "The clean TiSi2 parts more easily within itself, so this isn't where the joint would break, and its own atoms may also gain by staying on the other face."]}}, "structure": {"about": "The lowest form at the interface, relaxed in r²SCAN, in Å, from the guest outwards. The interface is normal to z.", "cell": [[11.873, 4.132, 0.0], [2.315, 12.397, 0.0], [0.434, 0.321, 24.169]], "atoms": "H 0.00 0.00 0.00; Ta -1.38 0.97 0.91; Ta -0.06 -1.69 0.92; Ti -0.94 -0.59 -1.58; Ta 1.63 0.78 0.81; Si 1.45 0.82 -1.77; Si -0.93 2.22 -1.35; N -1.41 -0.69 2.37; N 0.20 1.69 2.35; Si 1.33 -2.23 -1.29; N 1.47 -0.90 2.36; Ta -2.94 -1.36 0.87; Si -3.16 0.63 -1.34; Ta 0.30 3.35 0.92; Ta 2.86 -1.85 0.93; Si -1.07 -3.26 -1.48; Si 0.16 -1.34 -3.69; Ti 0.07 1.42 -3.67; Ti 3.67 -0.66 -1.53; Ti 1.40 3.45 -1.54; N -2.70 1.92 2.37; N -0.15 -3.30 2.41; Ta -1.29 0.98 3.81; Ta -0.02 -1.63 3.82; N 3.08 1.49 2.35; Ta 1.59 0.76 3.79; Si -2.29 0.00 -3.62; Si -3.50 -2.22 -1.47; Si 3.72 1.98 -1.33; Ta -1.60 -4.08 0.88; Si 2.49 -0.03 -3.72; Ta -2.52 3.61 0.91; Ta 1.25 -4.20 1.01; Ta -4.26 1.22 0.91; Ta 4.47 0.54 0.94; Ta 3.23 3.19 0.89; N -3.00 -3.07 2.36; N -4.29 -0.47 2.38; Ta -2.90 -1.42 3.81; N -1.05 4.33 2.39; Si -2.26 2.78 -3.57; N 1.82 4.08 2.38; Si 3.65 -3.27 -1.33; N 2.77 -3.51 2.40; N 4.37 -1.13 2.35; Ti -2.27 -2.72 -3.66; Ta 0.32 3.37 3.81; Si -1.30 4.75 -1.33; Ta 2.86 -1.84 3.81; Ti 2.46 -2.74 -3.60; Si 2.53 2.77 -3.64; Ti -3.63 3.53 -1.55; Ti 1.20 -5.00 -1.50; Si 0.03 4.16 -3.56; Si 0.03 -4.13 -3.60; N -1.40 -0.69 5.26; N 1.47 -0.90 5.25; N 0.21 1.70 5.26; Ta -4.17 1.20 3.81; Si 0.07 0.02 -5.78; Ta -1.63 -4.03 3.82; Ta -2.55 3.59 3.81; Ta 1.25 -4.24 3.83; Ta 3.20 3.15 3.82; Ta 4.48 0.54 3.82; Ta -4.48 -3.77 0.91; Si -4.58 -1.33 -3.58; Ti -4.64 1.41 -3.51; Ta 2.02 5.73 0.92; Si 3.69 4.76 -1.35; N -2.67 1.92 5.26; Ti 4.87 1.41 -3.58; N -0.14 -3.30 5.27; Si 4.84 -1.32 -3.71; N 3.09 1.49 5.27; Ti -3.65 -4.90 -1.53; Si -1.40 -6.03 -1.30; Si -2.25 -1.34 -5.77; Ti -2.29 1.41 -5.75; Ti 0.10 -2.76 -5.78; N -1.71 -5.71 2.38; Si 0.11 2.83 -5.77; Ti 2.47 1.41 -5.78; Si 2.51 -1.38 -5.80; N 4.71 3.88 2.40; Ta 6.07 2.88 1.01; N -4.28 -0.48 5.27; N -3.01 -3.09 5.27; Si -5.88 -3.28 -1.28; N -1.05 4.31 5.26; N 2.75 -3.51 5.26; Si -2.28 -5.44 -3.60; Ta -1.29 0.97 6.72; Ta -0.02 -1.63 6.72; N 1.82 4.09 5.28; N 4.37 -1.12 5.25; Ta 1.59 0.76 6.71; Ti 2.41 5.54 -3.49; N -5.89 -2.90 2.42; Ta -4.51 -3.81 3.82; Ta 1.95 5.75 3.83; Ta -3.20 -6.40 0.91; Si -4.71 -4.12 -3.67; Si 4.80 4.15 -3.56; Ti 6.15 3.67 -1.49; Si -4.71 0.04 -5.72; Ta 4.82 5.55 0.89; Si -2.30 -4.12 -5.76; Ta -2.90 -1.42 6.72; Si 2.40 4.17 -5.71; Si -2.35 4.11 -5.79; Si 2.43 -4.14 -5.76; Ta 2.86 -1.85 6.69; Si 4.82 0.05 -5.77; Ta 0.32 3.37 6.72; N -4.62 -5.47 2.34; N 3.46 6.50 2.41; Ta 6.09 2.93 3.84; Ti -4.65 -2.70 -5.75; Si -4.65 2.78 -5.75; Si 0.15 -5.49 -5.72; N -1.75 -5.69 5.27; Ti 0.05 5.54 -5.72; Ta -4.17 1.19 6.70; Si -1.07 0.74 -7.88; Ta -1.63 -4.03 6.72; Ta -2.55 3.59 6.71; Ti 1.28 -0.68 -7.90; Si 4.89 2.82 -5.71; Ta 1.25 -4.25 6.72; Ti 4.85 -2.74 -5.81; N 4.70 3.87 5.28; Ta 4.48 0.55 6.71; Ta 3.20 3.15 6.74; Ta -3.25 -6.42 3.81; Si -1.12 -2.04 -7.88; Si 1.24 2.08 -7.87; Ta 4.82 5.54 3.83; N 1.46 -0.91 8.12; N -1.39 -0.68 8.17; N 0.21 1.70 8.15; N -5.89 -2.87 5.27; Ti -3.47 -0.62 -7.87; Ti -1.10 3.48 -7.92; Si 3.68 0.70 -7.88; Si 1.34 -3.42 -7.93; Ta -6.13 -6.19 0.79; Si -5.93 -6.22 -1.76; N -2.68 1.93 8.15; Si 5.97 6.32 -1.34; N -0.10 -3.32 8.16; N 3.08 1.49 8.17; N -4.63 -5.47 5.26; Si -3.52 2.10 -7.92; Ta -4.51 -3.81 6.74; Si 3.62 -2.07 -7.93; N 3.44 6.48 5.28; Ta 1.94 5.76 6.73; Ti -4.62 -6.89 -3.68; Si -4.61 -5.47 -5.77; N -4.28 -0.50 8.12; Si 4.86 6.94 -3.59; N 6.30 6.28 2.39; Si -3.44 -3.40 -7.86; N -3.01 -3.08 8.20; N 2.76 -3.51 8.13; N -1.08 4.31 8.15; N 4.39 -1.12 8.11; Ti -1.08 -4.79 -7.89; Ti 4.81 5.54 -5.73; Ti 3.65 3.49 -7.83; N 1.81 4.08 8.19; Si 1.30 4.90 -7.85; Ta -6.12 -6.20 3.79; Ta 6.09 2.93 6.72; Ta 1.56 0.72 9.62; Ta 0.02 -1.69 9.66; Ta -1.31 1.04 9.66; Ta -3.25 -6.41 6.72; Ta 4.82 5.54 6.73; Si -5.88 -2.01 -7.85; Ti -1.09 -0.65 -9.98; N -1.75 -5.67 8.14; Si 1.34 0.74 -9.97; Ta 2.87 -1.81 9.51; Ta -2.86 -1.38 9.63; Ta 0.26 3.34 9.63; N 4.69 3.88 8.18; Ta 6.42 7.91 0.89; N -6.24 -7.86 2.34; Si -1.10 2.06 -10.05; Si 1.21 -2.05 -10.06; N 6.32 6.27 5.26; Ta -4.18 1.14 9.53; N -5.89 -2.87 8.17; Ta -1.58 -4.01 9.62; Ta 4.48 0.55 9.59; Ta -2.64 3.61 9.61; Ta 1.32 -4.27 9.62; Si -3.48 -6.22 -7.87; Si -3.39 0.74 -10.05; Ti 1.26 3.51 -9.96; Si -1.10 -3.37 -10.03; Si 3.59 6.23 -7.90; Ti 3.64 -0.66 -10.07; Ta 3.20 3.15 9.75; Si -3.52 -2.05 -9.95; Si 3.68 2.08 -9.93; N -4.63 -5.47 8.19; Ti -5.84 -4.80 -7.86; Ta 6.45 7.94 3.81; N 3.44 6.47 8.16; Ta -6.13 -6.19 6.70; Si 6.07 4.89 -7.88; Si -1.07 4.85 -10.09; Si 3.71 -3.39 -10.07; Ti -3.46 3.48 -10.15; Ti 1.28 -4.79 -10.14; N -6.25 -7.86 5.25; Ta 1.91 5.74 9.62; Ta -4.52 -3.81 9.74; Si -7.08 -8.22 -3.67; Ti -3.44 -4.81 -9.96; Ti -5.82 -0.65 -10.04; Si 3.72 4.84 -9.97; Ta 6.08 2.93 9.59; Si -1.11 -6.16 -10.06; Ta -3.22 -6.40 9.61; Si -5.86 -3.37 -9.93; Si 0.57 -0.84 12.01; N 6.32 6.27 8.14; Si -1.88 0.16 11.99; Ta 4.84 5.57 9.66; Si 2.95 0.22 11.81; Ti 0.69 1.82 12.06; Ta 6.44 7.94 6.70; Si -1.53 3.06 11.86; Si 0.22 -3.62 11.83; Si -5.77 -7.55 -7.93; Si 2.57 2.85 -11.88; Ti -2.05 -2.51 12.08; Ti 6.00 7.60 -7.91; Si -4.26 -0.87 11.81; Ti 2.80 -2.60 12.02; Si 0.76 4.56 11.87; Ti -4.10 1.94 12.03; N -6.27 -7.86 8.13; Si 5.24 -0.88 11.84; Ta -6.15 -6.22 9.63; Si -1.98 -5.28 11.86; Si -5.90 -6.15 -10.00; Si 5.98 6.21 -10.07; Ti 5.29 1.74 12.06; Si -4.76 -4.15 -11.88; Ti 2.59 5.54 -12.08; Si 5.32 4.37 11.87; Ta 6.44 7.94 9.64; Ti -4.33 -6.48 12.07; Si 5.32 7.15 11.89; Si -6.60 -7.81 11.87"}, "notes_on_the_results": {"doubts": ["In r²SCAN, at the interface, the cell without the guest is magnetic, which may be an artefact."]}, "run_times": ["relaxations with the learned potential PET-MAD, which propose the guest's sites, 3 runs (96 to 259 atoms): 225 to 1,120 s each on 16 vCPUs (AMD EPYC, Intel Xeon).", "r²SCAN relaxation, 5 runs (96 to 97 atoms): 71 to 278 s each on 8 vCPUs (AMD EPYC).", "r²SCAN single point, with a search for lower electronic states, in the DFT code, 2 runs (96 to 97 atoms): 318 to 368 s each on 8 vCPUs (AMD EPYC).", "PBEsol stresses of the perfect crystal, for its lattice, in the DFT code (6 atoms): 76 s on 16 vCPUs (AMD EPYC).", "PBEsol single point, with a search for lower electronic states, in the DFT code, 2 runs (96 to 97 atoms): 182 to 226 s each on 8 vCPUs (AMD EPYC).", "RPBE stresses of the perfect crystal, for its lattice, in the DFT code (6 atoms): 59 s on 16 vCPUs (AMD EPYC).", "RPBE single point, with a search for lower electronic states, in the DFT code, 2 runs (96 to 97 atoms): 148 to 230 s each on 8 vCPUs (AMD EPYC).", "r²SCAN relaxation, 23 runs (259 to 260 atoms): 24 to 91 s each on one H200.", "r²SCAN relaxation, 8 runs (260 atoms): 799 to 1,458 s each on 16 vCPUs (AMD EPYC, Intel Xeon).", "r²SCAN single point, with a search for lower electronic states, in the DFT code, 12 runs (259 to 260 atoms): 168 to 569 s each on one H200.", "PBEsol single point, with a search for lower electronic states, in the DFT code, 6 runs (259 to 260 atoms): 68 to 108 s each on one H200.", "RPBE single point, with a search for lower electronic states, in the DFT code, 6 runs (259 to 260 atoms): 86 to 154 s each on one H200.", "r²SCAN relaxation, in which at least one calculation stopped for want of memory, 3 runs: 540 to 879 s each on 16 vCPUs (AMD EPYC, Intel Xeon)."]}